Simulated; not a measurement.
{"formula": "TaWIr2", "space_group": "P4/mmm", "property": "Bader charges", "method": {"name": "r²SCAN, with Bader's analysis of the density", "program": "our DFT code", "known_error": "In our tests on over 100 crystals, our DFT code's and VASP's mean charges of an element differed by 0.01 e in the median, and by about 0.3 e at most, in perchlorates, where our DFT code's match a calculation with all the electrons."}, "notes": ["A Bader charge is not an oxidation state: in a salt it's usually smaller, and in an alloy it also counts how the atoms share the space.", "Our own script averages the atoms' charges, and gives any maximum of the density on a bond between two like atoms of a non-metal or metalloid to those atoms.", "Electrons between the atoms, as in an electride, count as an atom's unless the density has a maximum there.", "The values leave out spin–orbit coupling."], "structure": {"cell": {"a": 3.969, "c": 3.892}, "sites": [["Ta", "1a", 0, 0, 0], ["W", "1c", 0.5, 0.5, 0], ["Ir", "2e", 0, 0.5, 0.5]], "relaxed_in": "r²SCAN", "starting_structure": "a calculated one from the Alexandria database"}, "values": {"mean_charges_e": {"Ta": 1.45, "W": 0.71, "Ir": -1.08}, "mean_basin_volumes_Å3": {"Ta": 12.0, "W": 14.0, "Ir": 17.7}}, "ground_state": {"method": "r²SCAN", "program": "our DFT code", "energy_above_hull_meV_per_atom": 67, "magnetic_order": "none"}, "run_times": {"this_property": ["Our DFT code, r²SCAN single point with Bader charges (4 atoms, 3,528 k-points): 31 s on 4 vCPUs (Intel Xeon)."]}}